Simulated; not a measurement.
{"formula": "Ti4CuZn3", "space_group": "P4/mmm", "property": "magnetic moments under pressure", "method": {"name": "r²SCAN, from cells of slightly less and more volume with the shape and atoms relaxed, at 0 K", "program": "dft", "known_error": "In our tests of r²SCAN on three strongly magnetic metals, the net moment's fall with pressure was within 12% of the measured one in two of them, but three times too small in YFe₂, and in 29 crystals whose d ln m/d ln V was 1 or more, another meta-GGA found no magnetic order in half, and typically differed by a factor of two in the rest."}, "notes": ["The remaining notes are on the crystal's structure and ground state.", "r²SCAN can give a metal moments that are too large, or that the real one lacks, and can choose the wrong order."], "caution": "The crystal's structure or ground state is in some doubt; see the notes after the results.", "values": {"log_moment_slope_with_log_volume": 0.84, "hydrostatic_bulk_modulus_GPa": 120}, "structure": {"cell": {"a": 3.967, "c": 7.665}, "sites": [["Ti", "4i", 0, 0.5, 0.2463], ["Cu", "1a", 0, 0, 0], ["Zn", "1b", 0, 0, 0.5], ["Zn", "1c", 0.5, 0.5, 0], ["Zn", "1d", 0.5, 0.5, 0.5]], "relaxed_in": "r²SCAN", "starting_structure": "a calculated one from the Alexandria database"}, "ground_state": {"method": "r²SCAN", "program": "dft", "energy_above_hull_meV_per_atom": 20, "magnetic_order": "antiferromagnetic", "kind_of_order_is_decided_in_this_method": false}, "notes_on_the_results": {"notes": ["With 2% less and more volume (steps of 0.02 in ln V), and the shape and atoms relaxed, in the same magnetic order, the pressure changes by +2.50 and −2.29 GPa, which is a bulk modulus of 120 GPa. Each 1% of volume changes a by 0.36% and c by 0.28%.", "The integral of the spin density's size, which is 0.47 μB per atom, changes by −1.62% when squeezed and by +1.72% when stretched, so d ln m/d ln V is 0.84.", "The remaining notes are on the crystal's structure and ground state.", "The crystal's relaxation moved far from the starting structure.", "The magnetic order is undecided, since the lowest states are too close to rank with confidence."]}, "run_times": {"this_property": ["r²SCAN relaxation in a fixed cell, 7 runs (8 atoms, 810 k-points, spin-polarised): from 17 s (2 steps) to 33 s (3 steps) on 16 vCPUs, summing to 2.9 min."]}}